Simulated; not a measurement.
{"material": "amorphous Ta₀.₇Zn₀.₃O₁.₄₉N₀.₃₇ on GaN", "family": "amorphous insulators on GaN and silicon carbide", "design": {"channel": "GaN", "host": "Ta", "guest": "Zn", "share": 0.3, "nitrogen": 0.2}, "what": "one cell of amorphous Ta₀.₇Zn₀.₃O₁.₄₉N₀.₃₇", "formula": "Ta26Zn11N14O55", "method": "Quenched from the melt with the learned potential PET-MAD, which also gave the vibrations, and relaxed with its cell in r²SCAN (our DFT code). The gap with vibrations is from one snapshot, so its difference from the gap at rest is noisy. A gap is at Γ. It passes over one filled level for every 20 anions, and up to as many empty ones that are spread over fewer than ten atoms. The optical permittivity is from r²SCAN in VASP.", "check_against_measurements": {"summary": "Barriers for holes were compared with 18 photoemission values from three groups, mostly of simple oxides on GaN. A change of insulator within one group's values was 0.63 eV off, against 1.03 eV for predicting no change, but among the metal oxides alone it was hardly better than predicting no change. Barriers for electrons failed the same check (1.6 eV off, no better than no change), and oxynitrides, the interface's own dipole and the other properties are unchecked.", "properties": {"barrier for holes": {"bar": "missed, with an error in a change of 0.63 eV, where 0.5 was allowed and predicting no change gives 1.03", "least_change_taken_as_resolved": "0.65 eV"}}, "failed": {"barrier for electrons": "an error in a change of 1.63 eV, against a bar of 0.50 and 1.60 for predicting no change"}}, "known_limit": "Against 12 measured cases on GaN and SiC, ten of this method's conduction edges were within about 0.8 eV, as often high as low. MgO's was about 3 eV too low, and that of an oxide of Al and Ti 1.5 eV too high. So a change in the barrier for electrons between insulators was no better than predicting none.", "caveats": ["By our own rule, a cell is partly crystallised if its cations' strongest Bragg peak is over half a perfect crystal's. Glassy ones have 0.15 to 0.4 of it, and some lie between.", "The hybrid's gaps of these glasses can miss those of real films by about 2 eV either way. Silica's is 9.9 eV against a measured 8.9 (Afanas'ev and Stesmans, 2000), and MgO's barriers on GaN are 2.3 eV for holes and 0.1 for electrons, against a measured 1.2 and 2.8 (Supardan and colleagues, 2019)."], "quench_ps": 14.1, "partly_crystallised": false, "density_g_cm3": 7.019, "optical_permittivity_zz": 4.179, "gap_ev": {"r2scan": 3.336, "hse06": 4.249, "dielectric_dependent_pbe0": 4.913, "dielectric_dependent_pbe0_with_vibrations": 4.657}, "cations": {"Ta": {"anions_around": 5.385, "median_bond_angstrom": 1.978}, "Zn": {"anions_around": 4.091, "median_bond_angstrom": 2.014}}, "largest_force_left_ev_angstrom": 0.049, "structure_from_learned_potential": {"lattice_angstrom": [[11.582, 0.0, 0.0], [0.0, 11.582, 0.0], [0.0, 0.0, 11.582]], "sites_fractional": [["Ta", 0.3239, 0.053, 0.6256], ["O", 0.8208, 0.3385, 0.1088], ["O", 0.1582, 0.243, 0.7428], ["Ta", 0.8017, 0.45, 0.9793], ["O", 0.3024, 0.2593, 0.3868], ["O", 0.9416, 0.1818, 0.7945], ["O", 0.8984, 0.5576, 0.8962], ["Zn", 0.567, 0.9042, 0.1141], ["O", 0.553, 0.7942, 0.9932], ["O", 0.6547, 0.1039, 0.4556], ["O", 0.311, 0.4641, 0.5192], ["O", 0.7766, 0.0167, 0.7474], ["O", 0.5571, 0.3985, 0.5409], ["N", 0.9583, 0.1291, 0.5799], ["Zn", 0.3048, 0.5924, 0.408], ["Ta", 0.0677, 0.105, 0.7012], ["Zn", 0.0673, 0.9754, 0.2001], ["O", 0.0261, 0.4322, 0.7078], ["Ta", 0.4198, 0.7066, 0.0106], ["Ta", 0.1533, 0.6981, 0.981], ["O", 0.486, 0.353, 0.3445], ["Ta", 0.3832, 0.3051, 0.2211], ["Ta", 0.539, 1.0, 0.4005], ["O", 0.8758, 0.0512, 0.3926], ["O", 0.764, 0.3405, 0.8547], ["O", 0.0521, 0.8162, 0.9957], ["O", 0.5954, 0.2932, 0.0202], ["Ta", 0.0229, 0.0085, 0.4581], ["N", 0.395, 0.2513, 0.915], ["O", 0.2788, 0.6306, 0.0753], ["O", 0.7011, 0.459, 0.2849], ["O", 0.7341, 0.5384, 0.7132], ["Ta", 0.3981, 0.3348, 0.503], ["Ta", 0.0465, 0.4715, 0.8555], ["O", 0.5293, 0.3885, 0.7858], ["Zn", 0.0069, 0.453, 0.5421], ["O", 0.6463, 0.4956, 0.969], ["N", 0.5666, 0.8508, 0.4509], ["N", 0.4013, 0.0207, 0.0072], ["Zn", 0.2155, 0.8182, 0.3224], ["Ta", 0.7801, 0.7386, 0.1536], ["O", 0.4413, 0.5686, 0.929], ["Ta", 0.8487, 0.3834, 0.2732], ["Ta", 0.4919, 0.7503, 0.3248], ["Ta", 0.2269, 0.2504, 0.89], ["Zn", 0.6679, 0.3902, 0.6916], ["O", 0.4259, 0.744, 0.1738], ["Ta", 0.0297, 0.6193, 0.2384], ["N", 0.1662, 0.0313, 0.5722], ["O", 0.938, 0.8867, 0.5497], ["Zn", 0.4708, 0.2327, 0.7563], ["Ta", 0.8091, 0.1657, 0.4959], ["Ta", 0.5035, 0.414, 0.9453], ["O", 0.721, 0.8077, 0.6401], ["Ta", 0.9626, 0.2096, 0.0558], ["O", 0.0874, 0.3497, 0.4459], ["O", 0.6921, 0.6017, 0.4924], ["O", 0.3036, 0.7902, 0.9261], ["O", 0.6438, 0.0382, 0.0404], ["O", 0.1143, 0.6266, 0.8416], ["N", 0.068, 0.5848, 0.0823], ["O", 0.4013, 0.0319, 0.475], ["N", 0.4797, 0.9584, 0.249], ["N", 0.3823, 0.2149, 0.6203], ["N", 0.4777, 0.5882, 0.3682], ["O", 0.1125, 0.1816, 0.9909], ["N", 0.8137, 0.8298, 0.0107], ["O", 0.0066, 0.2811, 0.2057], ["O", 0.8027, 0.5884, 0.0965], ["Zn", 0.212, 0.4722, 0.081], ["N", 0.9516, 0.0546, 0.1222], ["O", 0.9636, 0.3595, 0.9551], ["Zn", 0.3498, 0.9434, 0.8652], ["O", 0.9247, 0.5926, 0.5535], ["O", 0.7459, 0.2378, 0.6477], ["O", 0.3445, 0.7677, 0.4029], ["O", 0.2574, 0.059, 0.7861], ["O", 0.6016, 0.1463, 0.8351], ["O", 0.2282, 0.9285, 0.1845], ["O", 0.4723, 0.1783, 0.1622], ["O", 0.0084, 0.9616, 0.7664], ["O", 0.229, 0.3909, 0.2276], ["O", 0.9182, 0.7426, 0.2403], ["O", 0.7474, 0.9196, 0.2022], ["Ta", 0.1378, 0.2727, 0.321], ["Ta", 0.602, 0.4952, 0.4094], ["O", 0.6427, 0.7245, 0.2396], ["N", 0.9546, 0.4965, 0.3102], ["O", 0.4126, 0.4082, 0.1014], ["N", 0.8346, 0.2983, 0.4118], ["Ta", 0.3516, 0.0338, 0.1607], ["O", 0.0995, 0.1188, 0.3522], ["Ta", 0.5286, 0.1489, 0.9857], ["Ta", 0.7925, 0.6471, 0.6203], ["Zn", 0.911, 0.7308, 0.9181], ["Ta", 0.8054, 0.985, 0.0679], ["N", 0.1924, 0.4052, 0.9233], ["O", 0.4317, 0.9371, 0.6926], ["O", 0.2627, 0.1772, 0.1904], ["O", 0.0723, 0.8923, 0.3503], ["Ta", 0.7827, 0.179, 0.804], ["O", 0.1666, 0.6455, 0.3231], ["O", 0.8224, 0.1433, 0.9744], ["Zn", 0.5652, 0.8642, 0.6219], ["Ta", 0.8747, 0.8945, 0.6953], ["O", 0.8915, 0.7416, 0.7503]]}, "structure_after_r2scan": {"lattice_angstrom": [[11.698, 0.134, 0.004], [0.134, 11.643, -0.265], [0.004, -0.265, 11.298]], "sites_fractional": [["Ta", 0.3217, 0.0633, 0.6259], ["O", 0.8228, 0.3299, 0.1111], ["O", 0.1436, 0.2344, 0.7488], ["Ta", 0.8046, 0.45, 0.9913], ["O", 0.3081, 0.2687, 0.3864], ["O", 0.9419, 0.1666, 0.8462], ["O", 0.8888, 0.5524, 0.8958], ["Zn", 0.5356, 0.8972, 0.0636], ["O", 0.505, 0.8115, 0.9068], ["O", 0.6631, 0.1143, 0.4431], ["O", 0.3188, 0.4783, 0.5219], ["O", 0.7805, 0.0168, 0.7425], ["O", 0.5562, 0.4061, 0.5425], ["N", 0.948, 0.1275, 0.5979], ["Zn", 0.3181, 0.5981, 0.3993], ["Ta", 0.0603, 0.0969, 0.7102], ["Zn", 0.0661, 0.953, 0.166], ["O", 0.017, 0.4249, 0.7125], ["Ta", 0.4139, 0.703, 0.9811], ["Ta", 0.1498, 0.7065, 0.9883], ["O", 0.4843, 0.3612, 0.3457], ["Ta", 0.3797, 0.3079, 0.2241], ["Ta", 0.5428, 0.0087, 0.394], ["O", 0.8905, 0.0766, 0.3844], ["O", 0.7672, 0.337, 0.8639], ["O", 0.0618, 0.825, 0.0448], ["O", 0.5939, 0.2897, 0.039], ["Ta", 0.0301, 0.0168, 0.4501], ["N", 0.3997, 0.2441, 0.9251], ["O", 0.285, 0.6495, 0.076], ["O", 0.7079, 0.4473, 0.288], ["O", 0.7231, 0.5428, 0.7202], ["Ta", 0.3992, 0.3445, 0.5099], ["Ta", 0.0474, 0.4736, 0.861], ["O", 0.5371, 0.3752, 0.7958], ["Zn", 0.9747, 0.4236, 0.5442], ["O", 0.6442, 0.4925, 0.9892], ["N", 0.5685, 0.8613, 0.4449], ["N", 0.4028, 0.0175, 0.0093], ["Zn", 0.2122, 0.8199, 0.319], ["Ta", 0.7926, 0.7427, 0.1715], ["O", 0.4386, 0.5575, 0.9132], ["Ta", 0.8598, 0.3737, 0.2818], ["Ta", 0.5023, 0.762, 0.3107], ["Ta", 0.228, 0.2443, 0.8918], ["Zn", 0.6656, 0.3935, 0.691], ["O", 0.4814, 0.7452, 0.1316], ["Ta", 0.0373, 0.6143, 0.2445], ["N", 0.1625, 0.0304, 0.5774], ["O", 0.9367, 0.8929, 0.5335], ["Zn", 0.4745, 0.2255, 0.7599], ["Ta", 0.8096, 0.1752, 0.5002], ["Ta", 0.5081, 0.4107, 0.9571], ["O", 0.7216, 0.8096, 0.6372], ["Ta", 0.9514, 0.2014, 0.0352], ["O", 0.0899, 0.3482, 0.4463], ["O", 0.6784, 0.6039, 0.4938], ["O", 0.2834, 0.7839, 0.9105], ["O", 0.6359, 0.0218, 0.0469], ["O", 0.0936, 0.634, 0.8479], ["N", 0.0795, 0.5822, 0.0839], ["O", 0.406, 0.0463, 0.4724], ["N", 0.4828, 0.9489, 0.2453], ["N", 0.374, 0.2252, 0.6275], ["N", 0.4824, 0.5976, 0.3485], ["O", 0.1175, 0.1881, 0.9945], ["N", 0.807, 0.8222, 0.0148], ["O", 0.0006, 0.2689, 0.2111], ["O", 0.8108, 0.5899, 0.1071], ["Zn", 0.2242, 0.4768, 0.0777], ["N", 0.9518, 0.0521, 0.1023], ["O", 0.9677, 0.3718, 0.9682], ["Zn", 0.3687, 0.932, 0.8546], ["O", 0.9081, 0.5757, 0.5499], ["O", 0.739, 0.2359, 0.6567], ["O", 0.3523, 0.7771, 0.3778], ["O", 0.2704, 0.0661, 0.7934], ["O", 0.6072, 0.141, 0.8418], ["O", 0.2361, 0.9289, 0.1838], ["O", 0.4731, 0.174, 0.1759], ["O", 0.0074, 0.9507, 0.7667], ["O", 0.2249, 0.3918, 0.2274], ["O", 0.9299, 0.7398, 0.2572], ["O", 0.77, 0.9219, 0.2201], ["Ta", 0.137, 0.2716, 0.3141], ["Ta", 0.5974, 0.4959, 0.4014], ["O", 0.6636, 0.7223, 0.2615], ["N", 0.9576, 0.4919, 0.3043], ["O", 0.4052, 0.4153, 0.1046], ["N", 0.8458, 0.3177, 0.4418], ["Ta", 0.3523, 0.0339, 0.1664], ["O", 0.1184, 0.1196, 0.3596], ["Ta", 0.5272, 0.1497, 0.9952], ["Ta", 0.7832, 0.6422, 0.6209], ["Zn", 0.8732, 0.7163, 0.9025], ["Ta", 0.7984, 0.9805, 0.0754], ["N", 0.1974, 0.4047, 0.9149], ["O", 0.4318, 0.9453, 0.6831], ["O", 0.2644, 0.1805, 0.1881], ["O", 0.0706, 0.8987, 0.338], ["Ta", 0.7757, 0.1729, 0.8144], ["O", 0.1708, 0.6471, 0.3309], ["O", 0.7937, 0.1406, 0.9875], ["Zn", 0.5685, 0.869, 0.6199], ["Ta", 0.8768, 0.8921, 0.6829], ["O", 0.8928, 0.7389, 0.7378]]}, "run_times": ["r²SCAN and HSE06 on the channel's crystal in our DFT code (4 atoms): 11 s on 16 vCPUs (Intel Xeon).", "melt, quench and vibrations of the glass with PET-MAD, 6 runs (106 atoms): 2,419 to 3,362 s each on 4 vCPUs (AMD EPYC).", "r²SCAN relaxation of the glass in our DFT code, 6 runs (106 atoms): 447 to 1,446 s each on 16 vCPUs (Intel Xeon).", "levels of the glass in our DFT code, once with HSE06 and twice with dielectric-dependent PBE0, 6 runs (106 atoms): 379 to 686 s each on 16 vCPUs (Intel Xeon).", "melt and quench of the insulator on the channel with PET-MAD, 10 runs (291 atoms): 920 to 1,784 s each on 16 vCPUs (AMD EPYC, Intel Xeon).", "r²SCAN relaxation of the stack in our DFT code, 10 runs (381 atoms): 364 to 1,590 s each on 16 vCPUs (Intel Xeon)."]}